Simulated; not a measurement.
{"series": "CCCHCHCC*, on the clean faces of conductors", "what_changes": "the face", "about": "These values are gathered from the members' own records, and the series may have further members that aren't given here. A pair of members is compared in the methods that have both. The methods disagree on it if two put it in opposite orders, each by more than any stated margin, and it's otherwise too close to tell if one is within that margin. Signs are counted likewise. A percentage is null where the mean size is within the margin. Agreement between methods doesn't show that they're right.", "quantities": [{"quantity": "the energy of 6 CH4(g) → CCCHCHCC* + 11 H2(g), in eV", "methods_and_checks": ["Plane-wave PAW DFT. rev-vdW-DF2 made the structures and vibrations, from starts that learned potentials proposed, and r²SCAN+rVV10, optB88-vdW and RPBE are single points on those structures. optB88-vdW is close kin to rev-vdW-DF2, so their agreement shows little, and RPBE has no dispersion, so it binds large fragments too weakly. A star marks what is adsorbed. Each fragment is alone in its cell on a clean face, where a film that grows is crowded and rough. Energies are electronic, with no zero-point energy unless they say so. Against 9 binding energies of H, O and small molecules on Ru, Rh and Ir, derived from measurements, the mean absolute error was 0.33 eV (29% of the mean size) in rev-vdW-DF2, 0.49 (43%) in r²SCAN+rVV10, 0.33 (29%) in optB88-vdW and 0.29 (25%) in RPBE. In rev-vdW-DF2, all of them were too strong. RPBE's error is mostly that of NH₃ and two alkanes, which it binds too weakly or not at all. In rev-vdW-DF2, 7 differences between them of over 0.2 eV (0.61 on average) were 25% off, and 100% had the right sign. So rev-vdW-DF2 missed our pass mark (0.2 eV and 25%, with differences under 50% off and 85% right in sign). Trends between faces are barely tested. No measured case had a halogen, a precursor or a large ligand, or was on Mo or a compound."], "members": [{"member": "C54-TiSi₂(131)", "rev-vdW-DF2": 7.04, "r²SCAN+rVV10": 8.06, "optB88-vdW": 7.1, "RPBE": 9.04}, {"member": "Ir(100)", "rev-vdW-DF2": 5.81, "r²SCAN+rVV10": 6.35, "optB88-vdW": 6.08, "RPBE": 7.86}, {"member": "IrAl(110)", "rev-vdW-DF2": 8.43, "r²SCAN+rVV10": 9.1, "optB88-vdW": 8.56, "RPBE": 10.16}, {"member": "Mo(110)", "rev-vdW-DF2": 4.94, "r²SCAN+rVV10": 5.62, "optB88-vdW": 5.04, "RPBE": 6.72}, {"member": "Mo(111)", "rev-vdW-DF2": 4.74, "r²SCAN+rVV10": 5.48, "optB88-vdW": 5.03, "RPBE": 6.86}, {"member": "Mo(321)", "rev-vdW-DF2": 5.02, "r²SCAN+rVV10": 5.69, "optB88-vdW": 5.2, "RPBE": 6.93}, {"member": "NiAl(110)", "rev-vdW-DF2": 8.87, "r²SCAN+rVV10": 9.65, "optB88-vdW": 8.87, "RPBE": 10.67}, {"member": "Rh(100)", "rev-vdW-DF2": 5.96, "r²SCAN+rVV10": 6.49, "optB88-vdW": 6.21, "RPBE": 8.09}, {"member": "Ti₅Si₃(0001)", "note": "It has no spin in r²SCAN+rVV10, which would make the slab a stronger magnet. Its energy includes rev-vdW-DF2's change with spin less the clean slab's, of 0.00 eV. It had the program's warning on its electronic state: unconfirmed state.", "rev-vdW-DF2": 6.47, "r²SCAN+rVV10": 7.45, "optB88-vdW": 6.58, "RPBE": 8.64}], "agreement": {"margin": 0.05, "all methods but RPBE": {"on_each_member's_sign": {"agree": 9, "disagree": 0}, "on_each_pair's_order": {"agree": 35, "disagree": 0, "too_close_to_tell": 1}}, "all methods": {"on_each_member's_sign": {"agree": 9, "disagree": 0}, "on_each_pair's_order": {"agree": 35, "disagree": 1}}, "r²SCAN+rVV10 against rev-vdW-DF2": {"on_each_member's_sign": {"agree": 9, "disagree": 0}, "on_each_pair's_order": {"agree": 36, "disagree": 0}, "mean_difference": 0.734, "mean_absolute_difference_as_percent_of_the_mean_size": 11.5, "mean_absolute_difference_in_changes_between_members_as_percent_of_their_mean_size": 11.3}, "optB88-vdW against rev-vdW-DF2": {"on_each_member's_sign": {"agree": 9, "disagree": 0}, "on_each_pair's_order": {"agree": 35, "disagree": 0, "too_close_to_tell": 1}, "mean_difference": 0.154, "mean_absolute_difference_as_percent_of_the_mean_size": 2.4, "mean_absolute_difference_in_changes_between_members_as_percent_of_their_mean_size": 6.8}, "RPBE against rev-vdW-DF2": {"on_each_member's_sign": {"agree": 9, "disagree": 0}, "on_each_pair's_order": {"agree": 35, "disagree": 1}, "mean_difference": 1.97, "mean_absolute_difference_as_percent_of_the_mean_size": 30.9, "mean_absolute_difference_in_changes_between_members_as_percent_of_their_mean_size": 11.3}}}]}